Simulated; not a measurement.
{"material": "monolayer SnS on NbC(100)", "family": "contacts to monolayer semiconductors", "design": {"channel": "SnS", "contact": "NbC", "face": null}, "system": "monolayer SnS on NbC(100)", "channel": "SnS", "contact": "NbC", "contact_structure": "rock salt", "contact_face": "(100)", "method": "One unstrained sheet on a slab of the contact, relaxed in r²SCAN+rVV10 by our DFT code, with 0.1 eV of Gaussian smearing, from a structure that the learned potential PET-MAD had chosen and relaxed. The free sheet's HSE06 band edges, with spin–orbit shifts from r²SCAN in VASP, are placed by the electrostatic potential at the sheet's innermost atoms. The values are the cells' weighted mean.", "check_against_measurements": {"summary": "Against published spectra of 18 monolayers on clean conductors (such as those of Bruix et al.), hole barriers were 0.20 eV off (root mean square, and 0.64 at worst), and the change from one channel to another 0.13 eV off, while three monolayer transistors' electron barriers (Xing et al. and Liu et al.) were 0.16 to 0.63 eV under the calculated ones. The change from one contact to another is much less sure: in those spectra it was 0.23 eV off, no better than predicting no change (0.20), and in devices, mostly of thicker flakes that were calculated as one sheet, it was 0.34 eV off against 0.42, a gain that rests on one laboratory's series, with only 5 of 14 large calculated changes measured at half their size or more. One more measured contact gave no result, as its relaxation didn't settle. A later comparison, with one spectrum each of MoSSe, WSSe, PtTe₂, phosphorene, arsenene and PbI₂ (such as that of Sakano et al.), was worse: their hole barriers were 0.38 eV off (0.73 for phosphorene), and a change of channel 0.41 eV, against 0.73 for predicting none. Beyond those, only the dichalcogenides of Mo and W, PtSe₂, InSe and GaSe were compared. The other properties, the metallic compounds and most of the other contacts weren't.", "properties": {"electron barrier": {"bar": "missed, with an error of 0.23 eV in a change of contact in spectra, against 0.20 for predicting no change, though it met the bar in devices and, over all the spectra, for a change of channel", "least_change_taken_as_resolved": "0.45 eV"}, "hole barrier": {"bar": "missed, with an error of 0.23 eV in a change of contact in spectra, against 0.20 for predicting no change, though it met the bar in devices and, over all the spectra, for a change of channel", "least_change_taken_as_resolved": "0.45 eV"}}, "failed": {"a barrier's change between two contacts, against spectra": "an error in a change of 0.23 eV, against a bar of 0.40 and 0.20 for predicting no change, though it beat that against devices"}}, "limits": "This is an ideal, clean and static contact to an undoped sheet, unlike a metal that is evaporated straight onto one. The free sheet's edges are moved rigidly, which leaves out the contact's screening of the gap and the mixing of their states. Barriers read from transistors can be far lower. Only pure Fe, Co and Ni have spin, and no charge density wave is looked for, though a contact's free top layer can relax into one. The sheet can shift one thin slab's work function by up to about 0.3 eV.", "definitions": "The electron barrier is the sheet's conduction edge less the Fermi level, and the hole barrier the Fermi level less its valence edge. The spacing is between the two facing planes of atoms. The work of separation parts the two without letting either relax.", "free_sheet": {"structure": "puckered", "lattice_A": [3.959, 4.351], "ionisation_energy_eV": 5.134, "electron_affinity_eV": 2.996}, "values": {"electron_barrier_eV": 0.613, "hole_barrier_eV": 1.525, "work_function_of_slab_underside_eV": 3.722, "vacuum_level_change_on_adding_sheet_eV": 0.003, "rigid_work_of_separation_J_per_m2": 0.767, "spacing_between_outer_planes_A": 2.906}, "cells": [{"contact_thickness": "4 planes", "contact_strains": [0.0392, -0.0066], "area_A2": 103.35, "weight": 0.5, "values": {"electron_barrier_eV": 0.565, "hole_barrier_eV": 1.572, "work_function_of_slab_underside_eV": 3.683, "vacuum_level_change_on_adding_sheet_eV": -0.008, "rigid_work_of_separation_J_per_m2": 0.715, "spacing_between_outer_planes_A": 2.952}, "largest_force_eV_per_A": 0.034, "structure_from_learned_potential": {"cell_A": [[7.919, 4.351, 0.0], [-7.919, 8.701, 0.0], [0.0, 0.0, 26.737]], "symbols": ["Sn", "Sn", "S", "S", "Sn", "Sn", "S", "S", "Sn", "Sn", "S", "S", "Sn", "Sn", "S", "S", "Sn", "Sn", "S", "S", "Sn", "Sn", "S", "S", "Nb", "Nb", "Nb", "Nb", "Nb", "Nb", "Nb", "Nb", "Nb", "Nb", "C", "C", "C", "C", "C", "C", "C", "C", "C", "C", "Nb", "Nb", "Nb", "Nb", "Nb", "Nb", "Nb", "Nb", "Nb", "Nb", "C", "C", "C", "C", "C", "C", "C", "C", "C", "C", "Nb", "Nb", "Nb", "Nb", "Nb", "Nb", "Nb", "Nb", "Nb", "Nb", "C", "C", "C", "C", "C", "C", "C", "C", "C", "C", "Nb", "Nb", "Nb", "Nb", "Nb", "Nb", "Nb", "Nb", "Nb", "Nb", "C", "C", "C", "C", "C", "C", "C", "C", "C", "C"], "positions_A": [[-5.166, 12.843, 16.348], [-3.197, 14.696, 19.561], [-5.18, 12.985, 19.409], [-3.222, 15.098, 16.974], [-5.141, 16.924, 16.662], [-3.191, 19.06, 19.737], [-5.147, 17.306, 19.241], [-3.153, 19.521, 17.215], [-1.18, 8.259, 16.714], [0.761, 10.382, 19.673], [-1.223, 8.717, 19.248], [0.788, 10.678, 17.124], [-1.104, 12.525, 16.548], [0.762, 14.962, 19.238], [-1.159, 13.007, 19.088], [0.668, 15.448, 16.626], [-1.398, 17.021, 16.622], [0.834, 19.102, 19.512], [-1.24, 17.383, 19.199], [0.84, 19.495, 16.878], [2.768, 12.314, 16.627], [4.683, 14.949, 19.275], [2.71, 13.174, 19.002], [4.775, 15.213, 16.66], [-4.787, 7.862, 13.623], [-2.359, 3.946, 13.607], [-1.606, 6.977, 13.59], [-0.762, 9.976, 13.594], [-0.03, -0.018, 13.605], [0.788, 2.975, 13.64], [1.514, 6.118, 13.616], [2.405, 9.136, 13.617], [4.03, 2.153, 13.633], [4.758, 5.28, 13.602], [5.937, 3.246, 13.759], [0.405, 8.046, 13.78], [1.174, 11.086, 13.782], [1.971, 1.087, 13.763], [2.773, 4.122, 13.892], [3.57, 7.168, 13.783], [-3.552, 5.874, 13.786], [-2.773, 8.915, 13.769], [-1.203, 1.952, 13.784], [-0.392, 5.017, 13.774], [1.188, 11.094, 11.469], [3.563, 7.178, 11.469], [-3.563, 5.873, 11.469], [-2.772, 8.919, 11.469], [-1.98, 11.964, 11.469], [-1.188, 1.958, 11.469], [-0.396, 5.003, 11.469], [0.396, 8.049, 11.469], [1.98, 1.088, 11.469], [2.772, 4.133, 11.469], [3.959, 2.175, 11.546], [-1.584, 6.961, 11.546], [-0.792, 10.006, 11.546], [0.0, 0.0, 11.546], [0.792, 3.045, 11.546], [1.584, 6.091, 11.546], [2.376, 9.136, 11.546], [-4.751, 7.831, 11.546], [4.751, 5.221, 11.546], [-2.376, 3.916, 11.546], [-0.792, 10.006, 9.333], [1.584, 6.091, 9.333], [2.376, 9.136, 9.333], [-4.751, 7.831, 9.333], [-3.959, 10.877, 9.333], [4.751, 5.221, 9.333], [-2.376, 3.916, 9.333], [-1.584, 6.961, 9.333], [0.0, 0.0, 9.333], [0.792, 3.045, 9.333], [-5.939, 9.789, 9.24], [-3.563, 5.873, 9.24], [-2.772, 8.919, 9.24], [5.939, 3.263, 9.24], [-1.188, 1.958, 9.24], [-0.396, 5.003, 9.24], [0.396, 8.049, 9.24], [1.188, 11.094, 9.24], [2.772, 4.133, 9.24], [3.563, 7.178, 9.24], [-2.772, 8.919, 7.195], [-0.396, 5.003, 7.195], [0.396, 8.049, 7.195], [1.188, 11.094, 7.195], [-5.939, 9.789, 7.195], [2.772, 4.133, 7.195], [3.563, 7.178, 7.195], [-3.563, 5.873, 7.195], [-1.98, 11.964, 7.195], [-1.188, 1.958, 7.195], [-7.919, 8.701, 7.0], [2.376, 9.136, 7.0], [-4.751, 7.831, 7.0], [3.959, 2.175, 7.0], [4.751, 5.221, 7.0], [-2.376, 3.916, 7.0], [-1.584, 6.961, 7.0], [-0.792, 10.006, 7.0], [0.792, 3.045, 7.0], [1.584, 6.091, 7.0]]}, "structure_after_dft": {"cell_A": [[7.919, 4.351, 0.0], [-7.919, 8.701, 0.0], [0.0, 0.0, 26.737]], "symbols": ["Sn", "Sn", "S", "S", "Sn", "Sn", "S", "S", "Sn", "Sn", "S", "S", "Sn", "Sn", "S", "S", "Sn", "Sn", "S", "S", "Sn", "Sn", "S", "S", "Nb", "Nb", "Nb", "Nb", "Nb", "Nb", "Nb", "Nb", "Nb", "Nb", "C", "C", "C", "C", "C", "C", "C", "C", "C", "C", "Nb", "Nb", "Nb", "Nb", "Nb", "Nb", "Nb", "Nb", "Nb", "Nb", "C", "C", "C", "C", "C", "C", "C", "C", "C", "C", "Nb", "Nb", "Nb", "Nb", "Nb", "Nb", "Nb", "Nb", "Nb", "Nb", "C", "C", "C", "C", "C", "C", "C", "C", "C", "C", "Nb", "Nb", "Nb", "Nb", "Nb", "Nb", "Nb", "Nb", "Nb", "Nb", "C", "C", "C", "C", "C", "C", "C", "C", "C", "C"], "positions_A": [[-5.157, 12.822, 16.601], [-3.194, 14.729, 19.595], [-5.18, 13.007, 19.361], [-3.23, 15.143, 17.017], [-5.142, 16.945, 16.616], [-3.172, 19.07, 19.699], [-5.136, 17.339, 19.2], [-3.12, 19.536, 17.182], [-1.183, 8.312, 16.701], [0.8, 10.394, 19.69], [-1.207, 8.728, 19.257], [0.796, 10.739, 17.149], [-1.095, 12.549, 16.556], [0.758, 14.89, 19.359], [-1.188, 13.027, 19.1], [0.727, 15.382, 16.769], [-1.334, 16.973, 16.603], [0.802, 19.132, 19.525], [-1.196, 17.398, 19.174], [0.818, 19.541, 16.908], [2.788, 12.358, 16.619], [4.732, 14.908, 19.363], [2.74, 13.154, 19.02], [4.777, 15.253, 16.753], [-4.785, 7.857, 13.609], [-2.333, 3.928, 13.6], [-1.614, 6.977, 13.58], [-0.762, 9.98, 13.584], [-0.048, -0.007, 13.601], [0.825, 3.003, 13.604], [1.526, 6.1, 13.6], [2.414, 9.125, 13.614], [4.014, 2.168, 13.608], [4.728, 5.255, 13.587], [5.932, 3.254, 13.715], [0.402, 8.046, 13.724], [1.184, 11.092, 13.73], [1.973, 1.089, 13.708], [2.774, 4.123, 13.784], [3.57, 7.174, 13.731], [-3.556, 5.873, 13.732], [-2.779, 8.919, 13.718], [-1.191, 1.96, 13.729], [-0.384, 5.015, 13.715], [1.188, 11.094, 11.446], [3.563, 7.178, 11.446], [-3.563, 5.873, 11.446], [-2.772, 8.919, 11.446], [-1.98, 11.964, 11.446], [-1.188, 1.958, 11.446], [-0.396, 5.003, 11.446], [0.396, 8.049, 11.446], [1.98, 1.088, 11.446], [2.772, 4.133, 11.446], [3.959, 2.175, 11.55], [-1.584, 6.961, 11.55], [-0.792, 10.006, 11.55], [0.0, 0.0, 11.55], [0.792, 3.045, 11.55], [1.584, 6.091, 11.55], [2.376, 9.136, 11.55], [-4.751, 7.831, 11.55], [4.751, 5.221, 11.55], [-2.376, 3.916, 11.55], [-0.792, 10.006, 9.341], [1.584, 6.091, 9.341], [2.376, 9.136, 9.341], [-4.751, 7.831, 9.341], [-3.959, 10.877, 9.341], [4.751, 5.221, 9.341], [-2.376, 3.916, 9.341], [-1.584, 6.961, 9.341], [0.0, 0.0, 9.341], [0.792, 3.045, 9.341], [-5.939, 9.789, 9.221], [-3.563, 5.873, 9.221], [-2.772, 8.919, 9.221], [5.939, 3.263, 9.221], [-1.188, 1.958, 9.221], [-0.396, 5.003, 9.221], [0.396, 8.049, 9.221], [1.188, 11.094, 9.221], [2.772, 4.133, 9.221], [3.563, 7.178, 9.221], [-2.772, 8.919, 7.191], [-0.396, 5.003, 7.191], [0.396, 8.049, 7.191], [1.188, 11.094, 7.191], [-5.939, 9.789, 7.191], [2.772, 4.133, 7.191], [3.563, 7.178, 7.191], [-3.563, 5.873, 7.191], [-1.98, 11.964, 7.191], [-1.188, 1.958, 7.191], [-7.919, 8.701, 7.038], [2.376, 9.136, 7.038], [-4.751, 7.831, 7.038], [3.959, 2.175, 7.038], [4.751, 5.221, 7.038], [-2.376, 3.916, 7.038], [-1.584, 6.961, 7.038], [-0.792, 10.006, 7.038], [0.792, 3.045, 7.038], [1.584, 6.091, 7.038]]}}, {"contact_thickness": "5 planes", "contact_strains": [0.0392, -0.0066], "area_A2": 103.35, "weight": 0.5, "values": {"electron_barrier_eV": 0.66, "hole_barrier_eV": 1.478, "work_function_of_slab_underside_eV": 3.761, "vacuum_level_change_on_adding_sheet_eV": 0.015, "rigid_work_of_separation_J_per_m2": 0.818, "spacing_between_outer_planes_A": 2.86}, "largest_force_eV_per_A": 0.025, "structure_from_learned_potential": {"cell_A": [[7.919, 4.351, 0.0], [-7.919, 8.701, 0.0], [0.0, 0.0, 28.98]], "symbols": ["Sn", "Sn", "S", "S", "Sn", "Sn", "S", "S", "Sn", "Sn", "S", "S", "Sn", "Sn", "S", "S", "Sn", "Sn", "S", "S", "Sn", "Sn", "S", "S", "Nb", "Nb", "Nb", "Nb", "Nb", "Nb", "Nb", "Nb", "Nb", "Nb", "C", "C", "C", "C", "C", "C", "C", "C", "C", "C", "Nb", "Nb", "Nb", "Nb", "Nb", "Nb", "Nb", "Nb", "Nb", "Nb", "C", "C", "C", "C", "C", "C", "C", "C", "C", "C", "Nb", "Nb", "Nb", "Nb", "Nb", "Nb", "Nb", "Nb", "Nb", "Nb", "C", "C", "C", "C", "C", "C", "C", "C", "C", "C", "Nb", "Nb", "Nb", "Nb", "Nb", "Nb", "Nb", "Nb", "Nb", "Nb", "C", "C", "C", "C", "C", "C", "C", "C", "C", "C", "Nb", "Nb", "Nb", "Nb", "Nb", "Nb", "Nb", "Nb", "Nb", "Nb", "C", "C", "C", "C", "C", "C", "C", "C", "C", "C"], "positions_A": [[-5.169, 12.841, 18.596], [-3.202, 14.692, 21.804], [-5.186, 12.982, 21.654], [-3.23, 15.095, 19.218], [-5.148, 16.923, 18.904], [-3.195, 19.057, 21.98], [-5.152, 17.304, 21.482], [-3.156, 19.514, 19.458], [-1.184, 8.252, 18.957], [0.758, 10.382, 21.912], [-1.228, 8.717, 21.49], [0.785, 10.675, 19.362], [-1.108, 12.523, 18.788], [0.757, 14.958, 21.476], [-1.163, 13.002, 21.327], [0.662, 15.448, 18.866], [-1.407, 17.016, 18.864], [0.829, 19.101, 21.755], [-1.244, 17.38, 21.438], [0.834, 19.494, 19.122], [2.767, 12.307, 18.864], [4.678, 14.945, 21.514], [2.706, 13.17, 21.235], [4.771, 15.213, 18.898], [-4.787, 7.862, 15.869], [-2.359, 3.944, 15.852], [-1.604, 6.976, 15.834], [-0.764, 9.975, 15.838], [-0.033, -0.018, 15.85], [0.787, 2.977, 15.884], [1.517, 6.115, 15.859], [2.403, 9.134, 15.862], [4.026, 2.154, 15.878], [4.756, 5.276, 15.845], [5.936, 3.245, 16.0], [0.405, 8.046, 16.024], [1.173, 11.085, 16.024], [1.97, 1.087, 16.006], [2.772, 4.122, 16.139], [3.57, 7.167, 16.026], [-3.552, 5.874, 16.03], [-2.774, 8.915, 16.013], [-1.205, 1.951, 16.029], [-0.391, 5.016, 16.017], [1.188, 11.094, 13.731], [3.563, 7.178, 13.731], [-3.563, 5.873, 13.731], [-2.772, 8.919, 13.731], [-1.98, 11.964, 13.731], [-1.188, 1.958, 13.731], [-0.396, 5.003, 13.731], [0.396, 8.049, 13.731], [1.98, 1.088, 13.731], [2.772, 4.133, 13.731], [3.959, 2.175, 13.776], [-1.584, 6.961, 13.776], [-0.792, 10.006, 13.776], [0.0, 0.0, 13.776], [0.792, 3.045, 13.776], [1.584, 6.091, 13.776], [2.376, 9.136, 13.776], [-4.751, 7.831, 13.776], [4.751, 5.221, 13.776], [-2.376, 3.916, 13.776], [-0.792, 10.006, 11.514], [1.584, 6.091, 11.514], [2.376, 9.136, 11.514], [-4.751, 7.831, 11.514], [-3.959, 10.877, 11.514], [4.751, 5.221, 11.514], [-2.376, 3.916, 11.514], [-1.584, 6.961, 11.514], [0.0, 0.0, 11.514], [0.792, 3.045, 11.514], [-5.939, 9.789, 11.519], [-3.563, 5.873, 11.519], [-2.772, 8.919, 11.519], [5.939, 3.263, 11.519], [-1.188, 1.958, 11.519], [-0.396, 5.003, 11.519], [0.396, 8.049, 11.519], [1.188, 11.094, 11.519], [2.772, 4.133, 11.519], [3.563, 7.178, 11.519], [-2.772, 8.919, 9.319], [-0.396, 5.003, 9.319], [0.396, 8.049, 9.319], [1.188, 11.094, 9.319], [-5.939, 9.789, 9.319], [2.772, 4.133, 9.319], [3.563, 7.178, 9.319], [-3.563, 5.873, 9.319], [-1.98, 11.964, 9.319], [-1.188, 1.958, 9.319], [-7.919, 8.701, 9.254], [2.376, 9.136, 9.254], [-4.751, 7.831, 9.254], [3.959, 2.175, 9.254], [4.751, 5.221, 9.254], [-2.376, 3.916, 9.254], [-1.584, 6.961, 9.254], [-0.792, 10.006, 9.254], [0.792, 3.045, 9.254], [1.584, 6.091, 9.254], [-4.751, 7.831, 7.198], [-2.376, 3.916, 7.198], [-1.584, 6.961, 7.198], [-0.792, 10.006, 7.198], [-7.919, 8.701, 7.198], [0.792, 3.045, 7.198], [1.584, 6.091, 7.198], [2.376, 9.136, 7.198], [-3.959, 10.877, 7.198], [4.751, 5.221, 7.198], [-1.98, 11.964, 7.0], [0.396, 8.049, 7.0], [1.188, 11.094, 7.0], [-5.939, 9.789, 7.0], [2.772, 4.133, 7.0], [3.563, 7.178, 7.0], [-3.563, 5.873, 7.0], [-2.772, 8.919, 7.0], [-1.188, 1.958, 7.0], [-0.396, 5.003, 7.0]]}, "structure_after_dft": {"cell_A": [[7.919, 4.351, 0.0], [-7.919, 8.701, 0.0], [0.0, 0.0, 28.98]], "symbols": ["Sn", "Sn", "S", "S", "Sn", "Sn", "S", "S", "Sn", "Sn", "S", "S", "Sn", "Sn", "S", "S", "Sn", "Sn", "S", "S", "Sn", "Sn", "S", "S", "Nb", "Nb", "Nb", "Nb", "Nb", "Nb", "Nb", "Nb", "Nb", "Nb", "C", "C", "C", "C", "C", "C", "C", "C", "C", "C", "Nb", "Nb", "Nb", "Nb", "Nb", "Nb", "Nb", "Nb", "Nb", "Nb", "C", "C", "C", "C", "C", "C", "C", "C", "C", "C", "Nb", "Nb", "Nb", "Nb", "Nb", "Nb", "Nb", "Nb", "Nb", "Nb", "C", "C", "C", "C", "C", "C", "C", "C", "C", "C", "Nb", "Nb", "Nb", "Nb", "Nb", "Nb", "Nb", "Nb", "Nb", "Nb", "C", "C", "C", "C", "C", "C", "C", "C", "C", "C", "Nb", "Nb", "Nb", "Nb", "Nb", "Nb", "Nb", "Nb", "Nb", "Nb", "C", "C", "C", "C", "C", "C", "C", "C", "C", "C"], "positions_A": [[-5.15, 12.808, 18.696], [-3.196, 14.66, 21.792], [-5.176, 12.943, 21.608], [-3.236, 15.082, 19.212], [-5.127, 16.915, 18.822], [-3.157, 19.011, 21.935], [-5.114, 17.282, 21.413], [-3.1, 19.507, 19.431], [-1.168, 8.282, 18.936], [0.816, 10.342, 21.922], [-1.196, 8.702, 21.48], [0.822, 10.678, 19.386], [-1.04, 12.492, 18.754], [0.777, 14.901, 21.512], [-1.172, 12.985, 21.279], [0.702, 15.402, 18.916], [-1.379, 16.929, 18.788], [0.836, 19.071, 21.706], [-1.189, 17.359, 21.348], [0.861, 19.498, 19.076], [2.807, 12.279, 18.822], [4.732, 14.915, 21.536], [2.742, 13.156, 21.182], [4.821, 15.23, 18.924], [-4.82, 7.869, 15.884], [-2.302, 3.938, 15.872], [-1.647, 6.994, 15.85], [-0.725, 9.96, 15.852], [-0.091, -0.01, 15.878], [0.855, 2.974, 15.891], [1.48, 6.115, 15.883], [2.45, 9.113, 15.889], [4.061, 2.153, 15.89], [4.698, 5.283, 15.864], [5.934, 3.253, 15.987], [0.397, 8.049, 16.008], [1.18, 11.093, 16.007], [1.973, 1.084, 15.984], [2.775, 4.125, 16.103], [3.565, 7.179, 16.003], [-3.55, 5.868, 16.013], [-2.776, 8.918, 16.0], [-1.194, 1.96, 16.008], [-0.388, 5.021, 15.992], [1.188, 11.094, 13.762], [3.563, 7.178, 13.762], [-3.563, 5.873, 13.762], [-2.772, 8.919, 13.762], [-1.98, 11.964, 13.762], [-1.188, 1.958, 13.762], [-0.396, 5.003, 13.762], [0.396, 8.049, 13.762], [1.98, 1.088, 13.762], [2.772, 4.133, 13.762], [3.959, 2.175, 13.762], [-1.584, 6.961, 13.762], [-0.792, 10.006, 13.762], [0.0, 0.0, 13.762], [0.792, 3.045, 13.762], [1.584, 6.091, 13.762], [2.376, 9.136, 13.762], [-4.751, 7.831, 13.762], [4.751, 5.221, 13.762], [-2.376, 3.916, 13.762], [-0.792, 10.006, 11.527], [1.584, 6.091, 11.527], [2.376, 9.136, 11.527], [-4.751, 7.831, 11.527], [-3.959, 10.877, 11.527], [4.751, 5.221, 11.527], [-2.376, 3.916, 11.527], [-1.584, 6.961, 11.527], [0.0, 0.0, 11.527], [0.792, 3.045, 11.527], [-5.939, 9.789, 11.532], [-3.563, 5.873, 11.532], [-2.772, 8.919, 11.532], [5.939, 3.263, 11.532], [-1.188, 1.958, 11.532], [-0.396, 5.003, 11.532], [0.396, 8.049, 11.532], [1.188, 11.094, 11.532], [2.772, 4.133, 11.532], [3.563, 7.178, 11.532], [-2.772, 8.919, 9.31], [-0.396, 5.003, 9.31], [0.396, 8.049, 9.31], [1.188, 11.094, 9.31], [-5.939, 9.789, 9.31], [2.772, 4.133, 9.31], [3.563, 7.178, 9.31], [-3.563, 5.873, 9.31], [-1.98, 11.964, 9.31], [-1.188, 1.958, 9.31], [-7.919, 8.701, 9.288], [2.376, 9.136, 9.288], [-4.751, 7.831, 9.288], [3.959, 2.175, 9.288], [4.751, 5.221, 9.288], [-2.376, 3.916, 9.288], [-1.584, 6.961, 9.288], [-0.792, 10.006, 9.288], [0.792, 3.045, 9.288], [1.584, 6.091, 9.288], [-4.751, 7.831, 7.207], [-2.376, 3.916, 7.207], [-1.584, 6.961, 7.207], [-0.792, 10.006, 7.207], [-7.919, 8.701, 7.207], [0.792, 3.045, 7.207], [1.584, 6.091, 7.207], [2.376, 9.136, 7.207], [-3.959, 10.877, 7.207], [4.751, 5.221, 7.207], [-1.98, 11.964, 7.044], [0.396, 8.049, 7.044], [1.188, 11.094, 7.044], [-5.939, 9.789, 7.044], [2.772, 4.133, 7.044], [3.563, 7.178, 7.044], [-3.563, 5.873, 7.044], [-2.772, 8.919, 7.044], [-1.188, 1.958, 7.044], [-0.396, 5.003, 7.044]]}}], "run_times": ["starting structure from the learned potential PET-MAD, 2 runs (104 to 124 atoms): 85 to 99 s each on 16 vCPUs (AMD EPYC).", "r²SCAN+rVV10 relaxation in our DFT code, 2 runs (104 to 124 atoms): 224 to 279 s each on 60 vCPUs (AMD EPYC).", "r²SCAN+rVV10 single point in our DFT code, 2 runs (104 to 124 atoms): 138 to 485 s each on 60 vCPUs (AMD EPYC, Intel Xeon).", "r²SCAN+rVV10 single points on the whole and its two parts in our DFT code, 2 runs (104 to 124 atoms): 136 to 175 s each on 60 vCPUs (AMD EPYC, Intel Xeon)."]}